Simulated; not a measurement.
{"formula": "Ti6NiTe2", "space_group": "P-62m", "property": "Bader charges", "method": {"name": "r²SCAN, with Bader's analysis of the density", "program": "our DFT code", "known_error": "In our tests on over 100 crystals, our DFT code's and VASP's mean charges of an element differed by 0.01 e in the median, and by about 0.3 e at most, in perchlorates, where our DFT code's match a calculation with all the electrons."}, "notes": ["Sites are numbered by element in the order of the structure's list, and are given only where an element's atoms differ by 0.05 e or more.", "A Bader charge is not an oxidation state: in a salt it's usually smaller, and in an alloy it also counts how the atoms share the space.", "Our own script averages the atoms' charges, and gives any maximum of the density on a bond between two like atoms of a non-metal or metalloid to those atoms.", "Electrons between the atoms, as in an electride, count as an atom's unless the density has a maximum there.", "The values leave out spin–orbit coupling."], "values": {"mean_charges_e": {"Ti": 0.98, "Ni": -2.3, "Te": -1.79}, "charges_of_unlike_sites_e": {"Ti1": 0.94, "Ti2": 1.02}, "mean_basin_volumes_Å3": {"Ti": 12.8, "Ni": 21.3, "Te": 29.0}}, "structure": {"cell": {"a": 7.157, "c": 3.521}, "sites": [["Ti", "3f", 0.3985, 0, 0], ["Ti", "3g", 0.7646, 0, 0.5], ["Ni", "1a", 0, 0, 0], ["Te", "2d", "1/3", "2/3", 0.5]], "relaxed_in": "r²SCAN", "starting_structure": "a calculated one from the Open Quantum Materials Database"}, "ground_state": {"method": "r²SCAN", "program": "our DFT code", "energy_above_hull_meV_per_atom": 0, "magnetic_order": "none"}, "run_times": {"this_property": ["Our DFT code, r²SCAN single point with Bader charges (9 atoms, 686 k-points): 54 s on 4 vCPUs (AMD EPYC)."]}}